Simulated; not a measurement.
{"formula": "C16H12N2O", "space_group": "P1", "property": "Bader charges", "method": {"name": "r²SCAN+rVV10, with Bader's analysis of the density", "program": "our DFT code", "known_error": "In our tests on over 100 crystals, our DFT code's and VASP's mean charges of an element differed by 0.01 e in the median, and by about 0.3 e at most, in perchlorates, where our DFT code's match a calculation with all the electrons."}, "notes": ["Sites are numbered by element in the order of the structure's list, and are given only where an element's atoms differ by 0.05 e or more.", "A Bader charge is not an oxidation state: in a salt it's usually smaller, and in an alloy it also counts how the atoms share the space.", "Our own script averages the atoms' charges, and gives any maximum of the density on a bond between two like atoms of a non-metal or metalloid to those atoms.", "The remaining notes are on the crystal's structure and ground state.", "In a crystal of molecules, the gap in r²SCAN+rVV10 was typically 35 to 45% narrower than by G₀W₀ in our tests."], "caution": "The crystal's structure or ground state is in some doubt; see the notes after the results.", "values": {"mean_charges_e": {"C": 0.19, "H": 0.06, "O": -1.19, "N": -1.26}, "charges_of_unlike_sites_e": {"C1": -0.02, "C2": 0.02, "C3": -0.03, "C4": -0.05, "C5": -0.05, "C6": 0.0, "C7": 0.94, "C8": 0.12, "C9": 0.94, "C10": 0.02, "C11": 0.11, "C12": 0.95, "C13": 0.02, "C14": 0.02, "C15": 0.02, "C16": 0.55, "C17": -0.03, "C18": 0.04, "C19": 0.38, "C20": 0.12, "C21": -0.03, "C22": 0.55, "C23": 0.02, "C24": 0.12, "C25": -0.01, "C26": -0.02, "C27": 0.92, "C28": 0.37, "C29": -0.04, "C30": 0.01, "C31": 0.01, "C32": 0.0, "H1": 0.04, "H2": 0.04, "H3": 0.12, "H4": 0.04, "H5": 0.1, "H6": 0.08, "H7": 0.07, "H8": 0.01, "H9": 0.04, "H10": 0.05, "H11": 0.03, "H12": 0.11, "H13": 0.06, "H14": 0.12, "H15": 0.12, "H16": 0.12, "H17": 0.05, "H18": 0.04, "H19": 0.03, "H20": 0.03, "H21": 0.06, "H22": 0.0, "H23": 0.04, "H24": 0.04}, "mean_basin_volumes_Å3": {"C": 10.4, "H": 6.7, "O": 12.8, "N": 23.5}}, "structure": {"cell": {"a": 8.039, "b": 8.186, "c": 11.52, "alpha": 96.02, "beta": 110.62, "gamma": 111.05}, "sites": [["C", "1a", 0, 0, 0], ["C", "1a", 0.017, 0.3381, 0.7958], ["C", "1a", 0.107, 0.303, 0.314], ["C", "1a", 0.1092, 0.0336, 0.3801], ["C", "1a", 0.1799, 0.1725, 0.3264], ["C", "1a", 0.318, 0.7224, 0.644], ["C", "1a", 0.3879, 0.7931, 0.2742], ["C", "1a", 0.4426, 0.8319, 0.1725], ["C", "1a", 0.447, 0.5347, 0.1269], ["C", "1a", 0.4687, 0.9986, 0.1436], ["C", "1a", 0.4747, 0.7058, 0.1001], ["C", "1a", 0.5177, 0.2615, 0.764], ["C", "1a", 0.5232, 0.7368, 0.6955], ["C", "1a", 0.5237, 0.039, 0.0458], ["C", "1a", 0.5319, 0.746, 0.0016], ["C", "1a", 0.5555, 0.9132, -0.0252], ["C", "1a", 0.5828, 0.6351, 0.6278], ["C", "1a", 0.6337, 0.1917, 0.6041], ["C", "1a", 0.6634, 0.8541, 0.8151], ["C", "1a", 0.6714, 0.2592, 0.7308], ["C", "1a", 0.775, 0.6533, 0.679], ["C", "1a", 0.7901, 0.2039, 0.5732], ["C", "1a", 0.8568, 0.8754, 0.8698], ["C", "1a", 0.8648, 0.3347, 0.8286], ["C", "1a", 0.8803, 0.4355, 0.3426], ["C", "1a", 0.8943, 0.8802, 0.4872], ["C", "1a", 0.9035, 0.4133, 0.9562], ["C", "1a", 0.8967, 0.1575, 0.4104], ["C", "1a", 0.9104, 0.7719, 0.7982], ["C", "1a", 0.9624, 0.2976, 0.3558], ["C", "1a", 0.9659, 0.024, 0.4242], ["C", "1a", 0.9811, 0.2753, 0.6692], ["H", "1a", 0.0098, 0.9242, 0.0732], ["H", "1a", 0.0609, 0.7865, 0.8374], ["H", "1a", 0.1019, 0.2815, 0.6459], ["H", "1a", 0.1462, 0.0654, 1.0028], ["H", "1a", 0.1653, 0.3903, 0.8696], ["H", "1a", 0.1609, 0.4105, 0.2712], ["H", "1a", 0.1635, 0.9296, 0.3877], ["H", "1a", 0.2477, 0.6784, 0.7082], ["H", "1a", 0.292, 0.18, 0.293], ["H", "1a", 0.2302, 0.626, 0.5496], ["H", "1a", 0.3163, 0.8535, 0.6349], ["H", "1a", 0.4464, 0.0974, 0.1988], ["H", "1a", 0.4773, 0.5432, 0.5341], ["H", "1a", 0.4859, 0.1354, 0.529], ["H", "1a", 0.5436, 0.1681, 0.0233], ["H", "1a", 0.557, 0.6482, 0.9472], ["H", "1a", 0.7353, 0.3806, 0.2624], ["H", "1a", 0.7354, 0.8236, 0.4555], ["H", "1a", 0.8203, 0.5752, 0.6247], ["H", "1a", 0.9357, 0.771, 0.4677], ["H", "1a", 0.9755, 0.5535, 0.3243], ["H", "1a", 0.8619, 0.4781, 0.4286], ["H", "1a", 0.959, 0.9346, 0.5916], ["H", "1a", 0.9589, 0.1057, 0.0284], ["O", "1a", 0.6074, 0.9637, 0.8804], ["O", "1a", 0.7449, 0.1466, 0.4471], ["N", "1a", 0.3465, 0.7649, 0.359], ["N", "1a", 0.3992, 0.2694, 0.7962], ["N", "1a", 0.4224, 0.3947, 0.1476], ["N", "1a", 0.9345, 0.4815, 0.0595]], "relaxed_in": "r²SCAN+rVV10", "starting_structure": "a measured one from the Crystallography Open Database"}, "ground_state": {"method": "r²SCAN+rVV10", "program": "our DFT code", "energy_above_hull_meV_per_atom": 247, "magnetic_order": "none"}, "notes_on_the_results": {"notes": ["The basins leave out 4% of the cell, where the density is under 0.001 electrons per bohr³.", "The remaining notes are on the crystal's structure and ground state.", "The crystal's relaxation moved far from the starting structure.", "Its volume ends 7% smaller than in the measured structure from which it began. The calculation leaves out thermal and zero-point expansion."]}, "run_times": {"this_property": ["Our DFT code, r²SCAN+rVV10 single point with Bader charges (62 atoms, 60 k-points): 74 s on 16 vCPUs (Intel Xeon)."]}}